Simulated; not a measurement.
{"formula": "La6AgN3", "space_group": "P2_1/m", "property": "electric field gradients and quadrupole couplings", "method": {"name": "r²SCAN+rVV10", "program": "dft", "known_error": "In our tests on 74 crystals, 83 quadrupole couplings of various elements lay typically 10% from the measured ones, and within 25% four times in five, though small ones can be far off."}, "notes": ["The gradients are for atoms at rest. Vzz is the tensor's principal value of largest size. A coupling is the size of eQVzz/h, for the isotope's tabulated quadrupole moment Q (Stone, IAEA, INDC(NDS)-0833, 2021). A site's number counts its element's sites in the structure's order."], "caution": "Some of these results are doubtful; see the notes after them.", "values": {"sites": {"Ag": {"Vzz_1e21_V_per_m2": -6.72, "asymmetry": 0.85}, "La1": {"Vzz_1e21_V_per_m2": 8.59, "asymmetry": 0.72, "isotope": "139La", "quadrupole_coupling_size_MHz": 42.8, "highest_NQR_line_MHz": 8.67}, "La2": {"Vzz_1e21_V_per_m2": -9.57, "asymmetry": 0.16, "isotope": "139La", "quadrupole_coupling_size_MHz": 47.6, "highest_NQR_line_MHz": 10.2}, "La3": {"Vzz_1e21_V_per_m2": -13.4, "asymmetry": 0.42, "isotope": "139La", "quadrupole_coupling_size_MHz": 66.8, "highest_NQR_line_MHz": 14.1}, "La4": {"Vzz_1e21_V_per_m2": -13.5, "asymmetry": 0.54, "isotope": "139La", "quadrupole_coupling_size_MHz": 67.3, "highest_NQR_line_MHz": 14.0}, "La5": {"Vzz_1e21_V_per_m2": -6.79, "asymmetry": 0.41, "isotope": "139La", "quadrupole_coupling_size_MHz": 33.8, "highest_NQR_line_MHz": 7.12}, "La6": {"Vzz_1e21_V_per_m2": 22.6, "asymmetry": 0.46, "isotope": "139La", "quadrupole_coupling_size_MHz": 112, "highest_NQR_line_MHz": 23.6}, "N1": {"Vzz_1e21_V_per_m2": -0.51, "asymmetry": 0.58, "Vzz_axis": "towards a neighbouring La", "isotope": "14N", "quadrupole_coupling_size_MHz": 0.252, "highest_NQR_line_MHz": 0.225}, "N2": {"Vzz_1e21_V_per_m2": 1.04, "asymmetry": 0.21, "Vzz_axis": "at 61° to its shortest bond (to La)", "isotope": "14N", "quadrupole_coupling_size_MHz": 0.513, "highest_NQR_line_MHz": 0.412}, "N3": {"Vzz_1e21_V_per_m2": 1.15, "asymmetry": 0.29, "Vzz_axis": "towards a neighbouring La", "isotope": "14N", "quadrupole_coupling_size_MHz": 0.569, "highest_NQR_line_MHz": 0.467}}}, "structure": {"cell": {"a": 11.651, "b": 3.705, "c": 12.59, "beta": 111.88}, "sites": [["Ag", "2e", 0.139, 0.25, 0.41], ["La", "2e", 0.0478, 0.25, 0.7864], ["La", "2e", 0.1408, 0.25, 0.0811], ["La", "2e", 0.4523, 0.25, 0.73], ["La", "2e", 0.6369, 0.25, 0.5828], ["La", "2e", 0.6839, 0.25, 0.0759], ["La", "2e", 0.8361, 0.25, 0.3821], ["N", "2e", 0.2613, 0.25, 0.7721], ["N", "2e", 0.5001, 0.25, 0.3887], ["N", "2e", 0.9088, 0.25, 0.0571]], "relaxed_in": "r²SCAN+rVV10", "starting_structure": "a calculated one from the Alexandria database"}, "ground_state": {"method": "r²SCAN+rVV10", "program": "dft", "energy_above_hull_meV_per_atom": 106, "magnetic_order": "none", "kind_of_order_is_decided_in_this_method": false}, "notes_on_the_results": {"notes": ["By Löwdin's projections, N1's p orbital along the axis of Vzz holds 1.35 electrons, and the two across it 1.35 each on average; N2's p orbital along the axis of Vzz holds 1.35 electrons, and the two across it 1.36 each on average; N3's p orbital along the axis of Vzz holds 1.33 electrons, and the two across it 1.35 each on average. These counts move charge from anions to cations, so they compare only between sites with like neighbours, and to about 0.03 electron. In our tests an imbalance of under 0.2 electron followed the gradient poorly.", "At Ag, La1, La2, La3, La4, La5 and La6, a coarser mesh of k-points may change the gradient by up to a quarter, or by 0.04 × 10²¹ V/m² where it is small.", "Where the asymmetry is near 1, Vzz's sign and axis say little.", "The remaining notes are on the crystal's structure and ground state.", "The magnetic order is undecided, since the runs disagree on how the lowest states rank. No moments are counted, by the atomic spheres and the net moment, but the run that gives the ground state's energy is spin-polarised, which the real crystal may not be. Its spin density's absolute value adds up to 0.18 μB per atom. Other results here may be for a state without spin. A rougher run with a net moment of 2 μB held in the primitive cell lay 9.3 meV per atom lower, so a state with moments probably lies lower.", "One run lost its moments, probably by going astray, so a state with moments probably lies lower."]}, "run_times": {"this_property": ["r²SCAN+rVV10 single point with electric field gradients, 2 runs (20 atoms): 49 s (168 k-points) and 53 s (360 k-points) on 16 vCPUs (Intel Xeon).", "r²SCAN+rVV10 single point (20 atoms, 168 k-points, spin-polarised): 40 min on 16 vCPUs (Intel Xeon).", "Together these used 11 vCPU-hours."]}}